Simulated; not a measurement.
{"formula": "Y6Bi2SbTe3", "space_group": "C2/m", "property": "electric field gradients and quadrupole couplings", "method": {"name": "r²SCAN+rVV10", "program": "dft", "known_error": "In our tests on 74 crystals, 83 quadrupole couplings of various elements lay typically 10% from the measured ones, and within 25% four times in five, though small ones can be far off."}, "notes": ["The gradients are for atoms at rest. Vzz is the tensor's principal value of largest size. A coupling is the size of eQVzz/h, for the isotope's tabulated quadrupole moment Q (Stone, IAEA, INDC(NDS)-0833, 2021, and for Bi arXiv:2503.19488). A site's number counts its element's sites in the structure's order. The gradients are calculated with harder PAW data than usual, which can change the gradients at elements other than Bi by about a tenth.", "Spin–orbit coupling is left out, which can move the gradients at and beside Bi, Sb and Te. In our tests it moved some heavy elements' by next to nothing, and Bi's in Bi₂Se₃ by over half."], "caution": "Some of these results are doubtful; see the notes after them.", "values": {"sites": {"Y1": {"Vzz_1e21_V_per_m2": -0.3, "asymmetry": 0.83}, "Y2": {"Vzz_1e21_V_per_m2": 0.21, "asymmetry": 0.37}, "Y3": {"Vzz_1e21_V_per_m2": 0.4, "asymmetry": 0.68}, "Bi": {"Vzz_1e21_V_per_m2": 3.22, "asymmetry": 0.28, "Vzz_axis": "at 57° to its shortest bond (to Y)", "isotope": "209Bi", "quadrupole_coupling_size_MHz": 32.9, "highest_NQR_line_MHz": 5.44}, "Sb": {"Vzz_1e21_V_per_m2": 1.56, "asymmetry": 0.18, "isotope": "121Sb", "quadrupole_coupling_size_MHz": 20.5, "highest_NQR_line_MHz": 6.12}, "Te1": {"Vzz_1e21_V_per_m2": -2.76, "asymmetry": 0.04}, "Te2": {"Vzz_1e21_V_per_m2": -2.42, "asymmetry": 0.29}}}, "structure": {"cell": {"a": 19.094, "b": 4.386, "c": 8.767, "beta": 102.92}, "sites": [["Y", "4i", 0.163, 0, 0.0829], ["Y", "4i", 0.1671, 0, 0.5818], ["Y", "4i", 0.5001, 0, 0.2408], ["Bi", "4i", 0.3335, 0, 0.6665], ["Sb", "2a", 0, 0, 0], ["Te", "2c", 0, 0, 0.5], ["Te", "4i", 0.3321, 0, 0.1663]], "relaxed_in": "r²SCAN+rVV10", "starting_structure": "a calculated one from the Alexandria database"}, "ground_state": {"method": "r²SCAN+rVV10", "program": "dft", "energy_above_hull_meV_per_atom": 6, "magnetic_order": "none"}, "notes_on_the_results": {"notes": ["At Bi, a coarser mesh of k-points changes the gradient by 8%.", "By Löwdin's projections, Bi's p orbital along the axis of Vzz holds 1.33 electrons, and the two across it 1.32 each on average. These counts move charge from anions to cations, so they compare only between sites with like neighbours, and to about 0.03 electron. In our tests an imbalance of under 0.2 electron followed the gradient poorly.", "At Y1, Y2, Y3, Sb, Te1 and Te2, a coarser mesh of k-points may change the gradient by up to a quarter, or by 0.04 × 10²¹ V/m² where it is small.", "Where the asymmetry is near 1, Vzz's sign and axis say little."]}, "run_times": {"this_property": ["r²SCAN+rVV10 single point with electric field gradients, 2 runs (12 atoms, 800 eV cutoff): 43 s (288 k-points) and 72 s (648 k-points) on 16 vCPUs (AMD EPYC).", "r²SCAN+rVV10 single point (12 atoms, 288 k-points): 26 s on 16 vCPUs (AMD EPYC).", "Together these used 38 vCPU-minutes."]}}